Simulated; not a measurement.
{"formula": "TaCoSn", "space_group": "F-43m", "property": "point defect", "of": {"defect": "Sn vacancy"}, "method": {"name": "HSE06 supercell at one k-point, with the atoms held where r²SCAN left them after a search in PBEsol, and corrected for its size", "program": "VASP 6.6.1, with our DFT code for the band gap and the permittivities, and pydefect 0.10.1 for the correction"}, "notes": ["Each charge's spin was chosen at a k-point that splits degenerate levels, and in PBEsol unless another came close there, so a higher one may be the true one.", "HSE06 may make the gap of a non-magnetic compound of Co far too wide, as it does pyrite's by over 1 eV, so levels may lie nearer one edge or both than is given.", "The remaining notes are on the crystal's structure and ground state.", "In an intermetallic compound, boride, carbide or silicide of a transition metal, the gap in r²SCAN can be too wide as well as too narrow."], "caution": "Some of these results are doubtful; see the notes after them.", "values": {"host_band_gap_eV": 1.52, "stable_charges": null, "transition_levels": [{"charges": "+2/0", "above_valence_band_eV": null, "below_conduction_band_eV": null}, {"charges": "0/-1", "above_valence_band_eV": null, "below_conduction_band_eV": null}, {"charges": "-1/-3", "above_valence_band_eV": null, "below_conduction_band_eV": null}, {"charges": "-3/-4", "above_valence_band_eV": null, "below_conduction_band_eV": null}]}, "structure": {"cell": {"a": 5.919}, "sites": [["Ta", "4a", 0, 0, 0], ["Co", "4c", 0.25, 0.25, 0.25], ["Sn", "4b", 0.5, 0.5, 0.5]], "relaxed_in": "r²SCAN", "starting_structure": "a calculated one from the Materials Cloud three-dimensional crystals database, as copied in the data set Massive Atomic Diversity"}, "ground_state": {"method": "r²SCAN", "program": "our DFT code", "energy_above_hull_meV_per_atom": 0, "magnetic_order": "none"}, "notes_on_the_results": {"notes": ["Charges from +2 to −4 were calculated, in a supercell of 48 atoms whose images lie 10.3 Å apart. There, at one mean-value k-point, away from Γ, VASP relaxed 19 defect structures with PBEsol, and then, with r²SCAN, the best at each charge that the defect held. A relaxation stops, often at its first step in the second functional, once it is predicted to gain under 4 meV more in the first or 8 meV in the second, and that gain is counted. One that runs out of steps may have up to 50 meV left. The size correction (after Kumagai and Oba) uses a static permittivity of 29.", "VASP then ran HSE06 on six of the defect's structures and on the perfect cell, with the atoms held. Those are the states that were stable in r²SCAN or might become so, and the hybrid hasn't tested any other charge. The valence-band top is the perfect cell's highest level, moved by r²SCAN's step from its k-point to the true top, and the gap of 1.5 eV is HSE06's by our DFT code. These values leave out spin–orbit coupling, which narrows the ground state's gap by 0.02 eV.", "At a charge of −2 it was run only without spin, between two states that have spin. So a lower state there may have been missed, and the level that skips it isn't settled.", "As the Fermi level rises through the gap, the defect's charge seems to go from +2 to 0, then −1, then −3, then −4. (+2/0) isn't settled: at a charge of +1, its electron might trap itself in so polar a crystal, and no distortion that would trap it was calculated. Whatever that state's energy, the charges +2 and 0 cross 0.77 eV above the valence-band top and 0.75 eV below the conduction-band bottom. The charge of 0 may not be stable at all, since the state at a charge of +1 may lie lower. (0/−1) isn't settled, and came out 0.95 eV above the valence-band top and 0.58 eV below the conduction-band bottom. (−1/−3) isn't settled, and came out 1.15 eV above the valence-band top and 0.38 eV below the conduction-band bottom. It takes more than one electron at once, but there the charge −2 lies 0.00 eV higher, so near that a negative U isn't shown. (−3/−4) isn't settled, and came out 1.26 eV above the valence-band top and 0.27 eV below the conduction-band bottom.", "Counting from the valence-band top, the study from r²SCAN's energies, in the same gap, has (+2/0) unsettled at 0.84 eV; (0/−1) at 1.01 eV; (−1/−2) at 1.16 eV; (−2/−3) at 1.24 eV; (−3/−4) at 1.34 eV. Not all of that study's levels are settled.", "At a charge of 0, with two unpaired electrons, its 4 nearest Co (at first 2.56 Å away) move about 0.05 Å inwards, and its 6 nearest Ta (at first 2.96 Å away) move about 0.05 Å inwards. At a charge of −1, with three unpaired electrons, its 4 nearest Co (at first 2.56 Å away) move by under 0.05 Å on average, and its 6 nearest Ta (at first 2.96 Å away) move about 0.05 Å inwards. At a charge of +2, its 4 nearest Co (at first 2.56 Å away) move about 0.1 Å inwards, and its 6 nearest Ta (at first 2.96 Å away) move about 0.05 Å outwards. At a charge of −3, with one unpaired electron and 50% of the atoms' spin on five Co and one Ta, its 4 nearest Co (at first 2.56 Å away) move by under 0.05 Å on average, and its 6 nearest Ta (at first 2.96 Å away) move about 0.15 Å inwards. At a charge of −4, its 4 nearest Co (at first 2.56 Å away) move about 0.05 Å outwards, and its 6 nearest Ta (at first 2.96 Å away) move about 0.2 Å inwards.", "At a charge of 0 the host's own atoms have taken moments in the hybrid, which the runs without spin lack. That can make it far too stable, so these levels and energies can't be trusted. That near the conduction-band bottom, and at so high a charge, (−3/−4) may not lie in the gap at all, given the error of the correction for the cell's size.", "In r²SCAN another spin lay about as low at a charge of 0, −1 and −2. The hybrid wasn't run with that spin, so such a charge may be more stable than it seems here."], "on_the_method": {"known_error": "This sort of defect wasn't checked systematically, but donors' levels deeper than 0.1 eV were 0.3 eV from measured ones on average, and anion vacancies' 0.5 eV."}}, "run_times": {"this_property": ["Our DFT code, r²SCAN single point (3 atoms, 6×6×6 k-mesh): 5 s on 4 vCPUs (Intel Xeon).", "Our DFT code, HSE06 single point with band energies (3 atoms, 7×7×7 k-mesh, bands at 4 k-points): 23 s on 16 vCPUs (Intel Xeon).", "Our DFT code, r²SCAN single point with band energies (3 atoms, 7×7×7 k-mesh, bands at 4 k-points): 5 s on 4 vCPUs (Intel Xeon).", "Our DFT code, r²SCAN DFPT Γ-point phonons, permittivity and Born charges with their ground state (3 atoms, 7×7×7 k-mesh, further k-points of its own for the field's response): 10 s on 4 vCPUs (Intel Xeon).", "pydefect, finite-size charge corrections, 29 runs: 1 to 3 s each on 4 vCPUs (AMD EPYC), summing to 58 s.", "Its runs, timed or not, include those on the perfect crystal, and the semilocal search for the defect's structures."]}}